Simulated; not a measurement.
{"formula": "HoAgPb", "space_group": "P6_3mc", "property": "Seebeck coefficient against doping and temperature", "of": {"carriers": "holes"}, "method": {"name": "Boltzmann equation at a constant relaxation time, on r²SCAN's bands with spin–orbit coupling", "program": "VASP 6.6.1 and BoltzTraP2 26.3.1", "known_error": "In our tests on six undoped semimetals at 300 K, it had the wrong sign in four, and missed the measured coefficients by 9 to 177 μV/K. In later tests with our DFT code on ScAs and WSi₂, whose bands overlap by over 1 eV, it had the right signs, and missed their small coefficients by up to 7 μV/K. Our only test on a doped crystal whose bands overlap by over 0.1 eV in r²SCAN was Cu₃SbSe₄, which is really a semiconductor, and there it missed measured coefficients by up to 340 μV/K."}, "notes": ["The bands are VASP's, with its own PAW files, since our DFT code can't give spin–orbit coupling with the PAW files that we made to hold 4f in the core. So their gap without the coupling can differ from the ground state's.", "Each mass is that of one parabolic band with as many holes and the same conductivity or Seebeck coefficient. Those are of the holes alone, and count the undoped crystal's own among them.", "The values without an axis are for grains of all orientations side by side.", "While one sign of carrier conducts, the coefficient depends on how the relaxation time changes with energy, and not on its length. The second set of values has scattering in proportion to the density of states, which in doped crystals missed measurements by more, nearly always falling short, and sometimes had the wrong sign. Among undoped semimetals it had the measured sign in CoSi, NbP, NbAs, TaAs and ScAs, but on r²SCAN's bands not in Fe₂VAl.", "Doping only moves the Fermi level in the static crystal's bands, which is crude at 10²¹ per cm³. Phonon drag and polarons are left out, and whether the crystal can be so doped or so heated isn't calculated.", "The remaining notes are on the crystal's structure and ground state.", "Ho is calculated as trivalent, with its 4f electrons held in the core, so their moment and levels are left out. Its PAW file is pslibrary's, regenerated with an added f projector that was set by agreement with VASP.", "The ground state's values with spin–orbit coupling are our DFT code's without it, plus the changes that VASP finds in r²SCAN, since our DFT code can't add it with our PAW files that hold 4f electrons in the core."], "caution": "Some of these results are doubtful; see the notes after them.", "structure": {"cell": {"a": 4.753, "c": 7.481}, "sites": [["Ho", "2a", 0, 0, 0], ["Ag", "2b", "1/3", "2/3", 0.1788], ["Pb", "2b", "1/3", "2/3", 0.7802]], "relaxed_in": "r²SCAN", "starting_structure": "a calculated one from the Materials Project"}, "values": {"net_doping_per_cm3": [1e+18, 1e+19, 1e+20, 1e+21], "seebeck_coefficient_microvolt_per_K": {"300 K": [-15, -15, -15, 10], "600 K": [-28, -27, -27, 16], "900 K": [-34, -33, -31, 19]}, "seebeck_coefficient_with_scattering_by_density_of_states_microvolt_per_K": {"300 K": [2, 2, 0, -10], "600 K": [6, 6, 5, -9], "900 K": [9, 9, 8, -7]}, "seebeck_coefficient_by_axis_microvolt_per_K": {"a": {"300 K": [-14, -14, -15, 5], "600 K": [-26, -26, -26, 7], "900 K": [-32, -32, -31, 8]}, "c": {"300 K": [-20, -20, -18, 27], "600 K": [-34, -33, -29, 48], "900 K": [-39, -38, -32, 57]}}, "conductivity_over_relaxation_time_1e18_per_ohm_m_s": {"300 K": [67, 66, 64, 53], "600 K": [67, 66, 64, 56], "900 K": [68, 68, 66, 60]}, "conductivity_over_relaxation_time_by_axis_1e18_per_ohm_m_s": {"a": {"300 K": [84, 84, 81, 63], "600 K": [83, 83, 80, 65], "900 K": [84, 83, 81, 70]}, "c": {"300 K": [32, 31, 30, 34], "600 K": [33, 33, 32, 36], "900 K": [36, 36, 35, 40]}}, "undoped_seebeck_coefficient_microvolt_per_K": {"300 K": -15, "600 K": -28, "900 K": -34}, "undoped_seebeck_coefficient_with_scattering_by_density_of_states_microvolt_per_K": {"300 K": 2, "600 K": 6, "900 K": 9}, "undoped_seebeck_coefficient_by_axis_microvolt_per_K": {"a": {"300 K": -14, "600 K": -26, "900 K": -32}, "c": {"300 K": -20, "600 K": -34, "900 K": -39}}, "undoped_conductivity_over_relaxation_time_1e18_per_ohm_m_s": {"300 K": 67, "600 K": 67, "900 K": 68}, "undoped_conductivity_over_relaxation_time_by_axis_1e18_per_ohm_m_s": {"a": {"300 K": 84, "600 K": 83, "900 K": 84}, "c": {"300 K": 32, "600 K": 33, "900 K": 36}}, "undoped_carriers_of_each_sign_per_cm3": {"300 K": 4e+20, "600 K": 4.3e+20, "900 K": 4.8e+20}, "fermi_level_below_the_valence_band_top_eV": {"300 K": [0.76, 0.77, 0.78, 1.01], "600 K": [0.77, 0.77, 0.79, 1.0], "900 K": [0.78, 0.79, 0.8, 0.99]}, "conductivity_mass_in_electron_masses": {"300 K": [0.3, 0.3, 0.31, 0.53], "600 K": [0.32, 0.32, 0.33, 0.53], "900 K": [0.35, 0.35, 0.37, 0.54]}, "seebeck_mass_in_electron_masses": {"300 K": [0.25, 0.25, 0.24, 0.37], "600 K": [0.25, 0.25, 0.25, 0.45], "900 K": [0.28, 0.28, 0.29, 0.52]}, "highest_power_factor_over_relaxation_time_1e10_W_per_m_K2_s": {"300 K": 0.54, "600 K": 1.4, "900 K": 2.2}, "doping_at_that_power_factor_per_cm3": {"300 K": 1e+21, "600 K": 1e+21, "900 K": 1e+21}, "seebeck_coefficient_at_that_power_factor_microvolt_per_K": {"300 K": 10, "600 K": 16, "900 K": 19}, "overlap_of_these_bands_eV": 0.93}, "ground_state": {"method": "r²SCAN", "program": "our DFT code", "energy_above_hull_meV_per_atom": 0, "magnetic_order_without_4f_moments": "none"}, "notes_on_the_results": {"notes": ["The undoped crystal's own electrons and holes change the coefficient by 10 μV/K or more up to 10²⁰ per cm³ at 300 K, up to 10²¹ at 600 K and up to 10²¹ at 900 K, and the second set's often at heavier doping and lower temperature too. Those values, of which some even have their sign reversed, hang on the overlap, and on giving electrons and holes the same relaxation time. r²SCAN can close a real gap.", "The bands have an overlap of 0.93 eV, against an overlap of 0.96 eV without spin–orbit coupling. A narrow gap or an overlap can change much with the method, and these results with it. The 4f electrons of Ho are held in the core. That leaves out their moments, which would scatter the carriers, and their levels, which may lie in the gap and trap them.", "Within 0.3 eV of their top, the valence bands have maxima at a point near k = (0, 0, 0.15) (2 valleys). Here k is in the reciprocal axes of the conventional cell. Valleys with a barrier of under 15 meV between them count as one.", "BoltzTraP2 interpolated the bands from 663 k-points that symmetry leaves distinct, and misses further points in and around the overlap by about 2 meV.", "If the real crystal has a gap, even HSE06 may leave it too narrow or closed, since the structure was relaxed without one, which can move the bonds that set it.", "The undoped values hang on the overlap, and the coefficient above all on the assumption that electrons and holes have the same relaxation time. At 300, 600 and 900 K the two sets disagree even in its sign, so the bands alone don't settle it.", "The highest power factor is sought among the dopings of 10¹⁷ to 10²¹ per cm³ that give the coefficient the carriers' own sign, and leave the Fermi level within 0.5 eV of the overlap. At 300, 600 and 900 K it is still rising at one of those limits. At 300, 600 and 900 K its coefficient is under 100 μV/K in size, so the carriers' own conduction of heat would leave a poor thermoelectric.", "The remaining notes are on the crystal's structure and ground state.", "Learned potentials relaxed some other structures of this formula and put them higher, and DFT didn't calculate them, so one may still be lower."]}, "run_times": {"this_property": ["VASP, r²SCAN single point, 2 runs (6 atoms): 55 s (48 k-points, light settings) and 3.8 min (486 k-points) on 4 vCPUs (AMD EPYC).", "VASP, r²SCAN single point with band energies (6 atoms, 384 k-points, bands at 88 k-points): 2.0 min on 16 vCPUs (Intel Xeon).", "VASP, r²SCAN+SOC single point with band energies, 4 runs (6 atoms, 486 k-points): from 18 min (bands at 30 k-points) to 54 min (bands at 245 k-points) on 16 vCPUs (AMD EPYC), summing to 2.4 h.", "BoltzTraP2, band interpolation and Boltzmann transport (6 atoms, 22 bands, 663 irreducible k-points): 30 s on 4 vCPUs (Intel Xeon).", "BoltzTraP2, band interpolation and search for valleys (6 atoms, 22 bands, 663 irreducible k-points): 24 s on 4 vCPUs (Intel Xeon).", "Together these used 40 vCPU-hours."]}}